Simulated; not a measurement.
{"formula": "La11Y5O24", "space_group": "C2", "property": "refractive index and optical absorption", "method": {"name": "r²SCAN by independent particles, moved to HSE06's gap, without excitons, local fields, phonons or spin–orbit coupling", "program": "dft", "known_error": "In our tests on 54 crystals with direct gaps over 1.2 eV, it missed the refractive index measured below the gap by 3% on average, while Abbe numbers were about a quarter too high, and absorption near the edge was often only half the measured."}, "notes": ["r²SCAN misplaces the f levels of La, so the transitions from or to them are unreliable.", "The remaining notes are on the crystal's structure and ground state.", "The gap in r²SCAN is typically 20 to 30% too narrow, by our tests."], "structure": {"cell": {"a": 15.718, "b": 11.13, "c": 11.132, "beta": 134.73}, "sites": [["La", "2a", 0, 0, 0], ["La", "2a", 0, 0.4984, 0], ["La", "2b", 0, 0.937, 0.5], ["La", "4c", 0.2164, 0.4661, 0.4687], ["La", "4c", 0.22, 0.9683, 0.9707], ["La", "4c", 0.2474, 0.7151, 0.7157], ["La", "4c", 0.2494, 0.2198, 0.779], ["Y", "2b", 0, 0.4321, 0.5], ["Y", "4c", 0.0005, 0.2191, 0.7487], ["Y", "4c", 0.0018, 0.7154, 0.7498], ["O", "4c", 0.0895, 0.5838, 0.4798], ["O", "4c", 0.0953, 0.8442, 0.9792], ["O", "4c", 0.0965, 0.0921, 0.7115], ["O", "4c", 0.0962, 0.3439, 0.2123], ["O", "4c", 0.1237, 0.3587, 0.7713], ["O", "4c", 0.1267, 0.0831, 0.2828], ["O", "4c", 0.1263, 0.8492, 0.4712], ["O", "4c", 0.1269, 0.5836, 0.974], ["O", "4c", 0.1284, 0.3151, 0.5094], ["O", "4c", 0.1344, 0.1244, 0.0101], ["O", "4c", 0.1348, 0.6225, 0.2612], ["O", "4c", 0.1353, 0.8141, 0.7584]], "relaxed_in": "r²SCAN", "starting_structure": "a guess, made by putting other elements into another crystal's structure, and relaxing or resizing it with learned potentials"}, "values": {"refractive_index_at_long_wavelengths": 1.93, "electronic_permittivity": 3.73, "refractive_index_at_589_nm": 1.97, "birefringence_at_long_wavelengths": 0.002, "birefringence_at_589_nm": 0.003, "abbe_number": 38, "onset_of_direct_absorption_at_1_per_μm_eV": 4.99, "onset_above_band_gap_eV": 0.38, "onset_of_direct_absorption_at_10_per_μm_eV": 5.76, "direct_absorption_at_589_nm_per_μm": 0, "efficiency_of_an_ideal_solar_cell_0.5_μm_thick_by_direct_absorption_percent": 0.0}, "ground_state": {"method": "r²SCAN", "program": "dft", "energy_above_hull_meV_per_atom": 26, "magnetic_order": "none"}, "notes_on_the_results": {"notes": ["Every transition is moved up by 1.05 eV, which makes the least direct gap 4.82 eV, as in HSE06. The band gap in HSE06 is 4.61 eV, and without phonons nothing is absorbed between the two.", "The transition across r²SCAN's least direct gap, at Γ, is weak: its Kane energy 2|p|²/m is 0.28 eV, as a mean over polarisations. That is summed over the 2 transitions within about 0.03 eV of the lowest. The first transition at that point whose mean Kane energy is 1 eV or more lies 1.38 eV higher.", "Some polarisation reaches 1 per μm at 4.94 eV, and at 5.07 eV all of them do, a spread of 0.13 eV. The first polarisation lies along b and the last nearly perpendicular to the ab plane, 90° apart.", "Up to 12 eV, the mean ε₂, smoothed, has peaks of 4.9 at 7.5 eV and 6.2 at 10.6 eV.", "The onsets share the error of HSE06's gap. In our tests on crystals other than halides to which it gave 4 to 6 eV, HSE06 missed 14 measured band gaps by 0.4 eV on average, nearly always too narrow, and 28 edges of absorption by as much, either way."]}, "run_times": {"this_property": ["HSE06 single point (40 atoms, 2×2×2 k-mesh): 33 s on 32 vCPUs (AMD EPYC).", "r²SCAN single point with independent-particle optics, 2 runs (40 atoms, 3×3×3 k-mesh): 51 s (1 k-point for the optics, 232 empty bands) and 27 min (295 empty bands) on 16 vCPUs (AMD EPYC).", "Together these used 7.7 vCPU-hours."]}}